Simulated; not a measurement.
{"formula": "La3MnS6", "space_group": "Cmc2_1", "property": "plasma frequency and Fermi velocity", "method": {"name": "r²SCAN+rVV10", "program": "The DFT code and BoltzTraP2 26.3.1", "known_error": "In our tests on 28 metals, its plasma frequencies missed the measured ones by 13% in the median and were mostly too high, most of all in the magnets Fe and FeSn, at 1.7 and 2.6 times the measured."}, "notes": ["BoltzTraP2 interpolated the bands from 497 irreducible k-points. The sums over the Fermi surface are at 300 K, without spin–orbit coupling. The plasma frequency is Drude's, unscreened. All electrons are taken to have one mean free path λ, which isn't calculated. Correlations that make electrons heavier are left out.", "These are the figures of the magnetic order that is given, and can change much with that order.", "The remaining notes are on the crystal's structure and ground state.", "Without a U, r²SCAN+rVV10 can turn an insulating sulfide or selenide with moments into a metal, as r²SCAN did GaV₄S₈ in our tests, though most such metals had no gap in HSE06 either.", "r²SCAN+rVV10 can give a metal moments that are too large, or that the real one lacks, and can choose the wrong order."], "caution": "Some of these results are doubtful; see the notes after them.", "structure": {"cell": {"a": 10.924, "b": 13.968, "c": 6.795}, "sites": [["La", "4a", 0, 0.1036, 0], ["La", "8b", 0.1828, 0.4001, 0.0635], ["Mn", "4a", 0, 0.3035, 0.6048], ["S", "4a", 0, 0.2802, 0.2676], ["S", "4a", 0, 0.4603, 0.7443], ["S", "8b", 0.1574, 0.2384, 0.7742], ["S", "8b", 0.1617, 0.0203, 0.2831]], "relaxed_in": "r²SCAN+rVV10", "starting_structure": "a calculated one from the Alexandria database"}, "values": {"plasma_frequency_eV": 0.33, "rms_fermi_velocity_1e5_m_per_s": 0.76, "resistivity_times_mean_free_path_1e-16_ohm_m2": 377, "lowest_plasma_frequency_eV": 0.28, "highest_plasma_frequency_eV": 0.37, "resistivity_times_mean_free_path_along_best_axis_1e-16_ohm_m2": 278, "resistivity_times_mean_free_path_along_worst_axis_1e-16_ohm_m2": 580, "spin_polarisation_of_current_percent": 100}, "ground_state": {"method": "r²SCAN+rVV10", "program": "dft", "energy_above_hull_meV_per_atom": 96, "magnetic_order": "ferromagnetic", "kind_of_order_is_decided_in_this_method": false}, "notes_on_the_results": {"notes": ["The plasma frequency is 0.37 eV along c, 0.32 along b and 0.28 along a, with a root mean square of 0.33.", "The resistivity times λ is 278 × 10⁻¹⁶ Ω m² along c, 377 along b and 580 along a, with a harmonic mean of 377.", "The mean plasma frequency is 0.33 eV for the majority spin and 0.00 eV for the minority spin, which add in squares. In these sums the two spins have 0.18 and 0.00 states per eV and atom. With one relaxation time, the current's spin polarisation is 100%, in favour of the majority spin.", "In this method it has few carriers, whose number rests on a slight overlap of the bands, so these figures are only rough.", "The remaining notes are on the crystal's structure and ground state.", "The magnetic order is undecided, since the lowest states are too close to rank with confidence."]}, "run_times": {"this_property": ["r²SCAN+rVV10 single point with band energies, 8 runs (20 atoms, 192 k-points, spin-polarised): from 82 s (bands at 39 k-points) to 6.5 min (bands at 320 k-points) on 16 vCPUs, summing to 26 min.", "BoltzTraP2, band interpolation and Boltzmann transport, 4 runs (20 atoms, 7 bands): from 3 s (80 irreducible k-points) to 5 s (39 irreducible k-points) on 4 vCPUs (Intel Xeon), summing to 15 s.", "Together these used 6.9 vCPU-hours."]}}